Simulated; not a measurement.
{"formula": "RhPt6Sn", "space_group": "P4/mmm", "property": "electric field gradients and quadrupole couplings", "method": {"name": "r²SCAN", "program": "dft", "known_error": "In our tests on 74 crystals, none a known magnet or with a U, 83 quadrupole couplings lay typically 10% from the measured ones, but small ones can be far off, and in four salts with nearly degenerate d orbitals Fe's Mössbauer splittings were mostly 1.6 to 3 times too large."}, "notes": ["Spin–orbit coupling is left out, which can move the gradients at and beside Pt and Sn. In our tests it moved some heavy elements' by next to nothing, and Bi's in Bi₂Se₃ by over half.", "The gradients are those of the magnetic state, whose order, uneven filling of the orbitals or slight distortion can give a site a gradient or an asymmetry that the structure's symmetry forbids.", "The remaining notes are on the crystal's structure and ground state.", "The magnetic orders were compared without spin–orbit coupling, which is strong on Rh, and can change which is lowest.", "r²SCAN can give a metal moments that are too large, or that the real one lacks, and can choose the wrong order."], "caution": "Some of these results are doubtful; see the notes after them.", "values": {"sites": null}, "structure": {"cell": {"a": 3.974, "c": 7.939}, "sites": [["Rh", "1a", 0, 0, 0], ["Pt", "1c", 0.5, 0.5, 0], ["Pt", "1d", 0.5, 0.5, 0.5], ["Pt", "4i", 0, 0.5, 0.2436], ["Sn", "1b", 0, 0, 0.5]], "relaxed_in": "r²SCAN", "starting_structure": "a calculated one from the Alexandria database"}, "ground_state": {"method": "r²SCAN", "program": "dft", "energy_above_hull_meV_per_atom": 51, "magnetic_order": "antiferromagnetic"}, "notes_on_the_results": {"notes": ["The gradients are for atoms at rest. Vzz is the tensor's principal value of largest size, in 10²¹ V/m², and η its asymmetry. A site's number counts its element's sites in the structure's order. None is given as a value, since a gradient at Pt didn't settle.", "The gradient at Pt1 didn't settle, since its Vzz of about +0.57 changes by 0.32 on a coarser mesh of k-points.", "At Pt2, Vzz = −17.9 along c and η = 0.", "At Pt3, Vzz = −8.41 at right angles to c and η = 0.09.", "By Löwdin's projections, Pt2's d orbitals hold 9.09 electrons, and dxy + dx²−y² − (dxz + dyz)/2 − dz² is 0.00, with z along the axis of Vzz; Pt3's d orbitals hold 9.00 electrons, and dxy + dx²−y² − (dxz + dyz)/2 − dz² is +0.02, with z along the axis of Vzz. These counts move charge from anions to cations, so they compare only between sites with like neighbours, and to about 0.03 electron. A positive imbalance makes Vzz more positive, but uneven p orbitals, which aren't counted, often outweigh it.", "Vzz at other sites: Rh +0.57, Sn −1.41.", "At another element's site that isn't called unsure, a coarser mesh of k-points may change the gradient by up to a quarter, or by 0.04 × 10²¹ V/m² where it is small."]}, "run_times": {"this_property": ["r²SCAN single point with electric field gradients, 2 runs (16 atoms, spin-polarised, 800 eV cutoff): 59 s (392 k-points) and 1.8 min (768 k-points) on 16 vCPUs (AMD EPYC).", "r²SCAN single point (16 atoms, 392 k-points, spin-polarised): 37 s on 16 vCPUs (AMD EPYC).", "Together these used 55 vCPU-minutes."]}}